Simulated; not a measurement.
{"series": "The residual resistivity of NiSi (MnP type) with S on sites of Si", "what_changes": "their number", "about": "These values are gathered from the members' own records, and the series may have further members that aren't given here. A pair of members is compared in the methods that have both. The methods disagree on it if two put it in opposite orders, each by more than any stated margin, and it's otherwise too close to tell if one is within that margin. Signs are counted likewise. A percentage is null where the mean size is within the margin. Agreement between methods doesn't show that they're right.", "quantities": [{"quantity": "the residual resistivity, in µΩ·cm", "methods_and_checks": ["The Kubo–Greenwood formula on plane-wave DFT in VASP, with our own extrapolation from an added scattering rate η to none, in three random supercells of about 200 sites, with their atoms at rest after relaxations by a learned potential and then PBEsol. The cells' scatter leaves a value unsure by several per cent or more, in all the methods alike, so close members' order is unsure. We didn't calculate whether a crystal would hold so much disorder. We compared about 680 of our results with about 3 defects for each 100 sites, in PBEsol, with the dilute limit by another method and program, which they needn't match exactly. In hosts with ample carriers, about 530 defects with no spin gave a median of 0.99 times that limit, with four fifths between 0.78 and 1.22 times, and all between 0.3 and 2.5. Another 70 weak scatterers, whose limit is under 5 µΩ·cm, gave 0.8 to 2.3 times, and 34 that were run with spin 0.2 to 1.9. In semimetals and other hosts with few carriers, 46 gave 0.1 to 3.3 times. That leaves out the cases that we call unresolved and ten whose guests lay in another place, and no larger amount was compared. The functionals share these errors, so their spread is no bound on them. This method narrowly passed its lab check on crystals. r²SCAN (or PBEsol, for three with moments) was off by a factor of 1.32 on average, where our limit for passing is 1.35, against the measured residual resistivities of 21 crystals with 2 to 26% of vacancies or solutes. It gave 0.6 to 1.3 times the measured value, but 3.5 times for one nitride whose perfect crystal is unstable. It put in the right order all ten pairs that differ only in amount, and whose measured values differ by over 20%. None had interstitials or exchanged atoms, and none was of NiAl, TiN, Ru, Mo, Rh or Ir."], "members": [{"member": "3.1 for each 100 of all its sites, which is 6% of its Si sites", "r²SCAN": 37.8, "PBEsol": 37.0, "LDA": 36.7}, {"member": "6.2 for each 100 of all its sites, which is 12% of its Si sites", "r²SCAN": 75.1, "PBEsol": 71.6, "LDA": 70.9}, {"member": "12.0 for each 100 of all its sites, which is 24% of its Si sites", "r²SCAN": 105.0, "PBEsol": 98.3, "LDA": 97.4}], "agreement": {"margin": 2.0, "all methods": {"on_each_member's_sign": {"agree": 3, "disagree": 0}, "on_each_pair's_order": {"agree": 3, "disagree": 0}}, "PBEsol against r²SCAN": {"on_each_member's_sign": {"agree": 3, "disagree": 0}, "on_each_pair's_order": {"agree": 3, "disagree": 0}, "mean_difference": -3.67, "mean_absolute_difference_as_percent_of_the_mean_size": 5.0, "mean_absolute_difference_in_changes_between_members_as_percent_of_their_mean_size": 8.8}, "LDA against r²SCAN": {"on_each_member's_sign": {"agree": 3, "disagree": 0}, "on_each_pair's_order": {"agree": 3, "disagree": 0}, "mean_difference": -4.3, "mean_absolute_difference_as_percent_of_the_mean_size": 5.9, "mean_absolute_difference_in_changes_between_members_as_percent_of_their_mean_size": 9.7}}}]}